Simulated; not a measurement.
{"formula": "Ce2AcUS8", "space_group": "Pmmm", "property": "refractive index and optical absorption", "method": {"name": "r²SCAN by independent particles, moved to HSE06's gap, without excitons, local fields, phonons or spin–orbit coupling", "program": "dft", "known_error": "We have no test on magnets, and in our tests on 54 other crystals with direct gaps over 1.2 eV, it missed the refractive index measured below the gap by 3% on average."}, "notes": ["Spin–orbit coupling, which is left out, splits a partly filled f shell, and may change the gap and this spectrum markedly.", "The onsets share the error of HSE06's gap. We have no test on such magnets, and in our tests on four magnetic dioxides of actinides HSE06 missed the measured gap by 0.3 eV on average.", "The remaining notes are on the crystal's structure and ground state.", "r²SCAN leaves the 4f electron of trivalent Ce at the Fermi level, which can make an insulator a metal. A partly filled 4f shell has several states in r²SCAN, and a calculation can end in one that is up to 0.1 eV per atom above the lowest.", "A partly filled 5f shell has several states in r²SCAN, and a calculation can end in one that is up to 0.1 eV per atom above the lowest, with another gap and another ranking of the magnetic orders.", "The ground state's moments on uranium are the spins alone, without the orbital moments that spin–orbit coupling brings. The real moments on uranium, and their order, may be quite different, or they may vanish.", "r²SCAN puts the filled 5f levels of uranium too high and the empty ones too low, so the real gap may be much wider than r²SCAN's.", "With spin–orbit coupling a gap in r²SCAN is usually too narrow, so it needn't be nearer the real one than the gap without.", "r²SCAN can choose the wrong magnetic order, or give one to a crystal that really has none."], "caution": "The crystal's structure or ground state is in some doubt; see the notes after the results.", "structure": {"cell": {"a": 4.834, "b": 6.642, "c": 9.104}, "sites": [["Ce", "2q", 0, 0, 0.255], ["Ac", "1f", 0.5, 0.5, 0], ["U", "1h", 0.5, 0.5, 0.5], ["S", "2m", 0, 0.2344, 0], ["S", "2n", 0, 0.271, 0.5], ["S", "4v", 0.5, 0.2407, 0.2739]], "relaxed_in": "r²SCAN", "starting_structure": "a calculated one from the Alexandria database"}, "values": {"refractive_index_at_long_wavelengths": 3.12, "electronic_permittivity": 9.72, "refractive_index_at_589_nm": 4.2, "refractive_index_at_589_nm_by_polarisation": {"along a": 4.18, "along b": 4.12, "along c": 4.35}, "birefringence_at_long_wavelengths": 0.101, "birefringence_at_589_nm": 0.233, "abbe_number": null, "onset_of_direct_absorption_at_1_per_μm_eV": 1.44, "onset_above_band_gap_eV": 0.08, "onset_of_direct_absorption_at_10_per_μm_eV": 1.98, "direct_absorption_at_589_nm_per_μm": 20, "efficiency_of_an_ideal_solar_cell_0.5_μm_thick_by_direct_absorption_percent": 30.7}, "ground_state": {"method": "r²SCAN", "program": "dft", "energy_above_hull_meV_per_atom": 76, "magnetic_order": "antiferromagnetic"}, "notes_on_the_results": {"notes": ["Every transition is moved up by 0.84 eV, which makes the least direct gap 1.36 eV, as in HSE06. That is also its band gap.", "The transition across r²SCAN's least direct gap is forbidden or nearly so: its Kane energy 2|p|²/m is under 0.01 eV. The first transition at that point whose mean Kane energy is 1 eV or more lies 2.23 eV higher.", "The polarisations' onsets lie close together: their spread, from where one reaches 1 per μm to where all do, is 0.01 eV.", "Up to 8 eV, the mean ε₂, smoothed by 0.1 eV, has peaks of 12 at 2.4 eV and 5.8 at 4.9 eV.", "Light of 589 nm lies above the direct gap, so the index there is the real part of a complex one, which we haven't tested and which can change fast with the wavelength. The mean index doesn't rise from 656 nm to 486, where it is 3.87 and 3.19, so it has no Abbe number.", "Sunlight (AM1.5G) offers 34.5 mA/cm² above the band gap of 1.36 eV, of which a film 500 nm thick on a mirror, with no reflection at its front, absorbs 31.5. With only the radiative loss of a perfect absorber with that gap, a film's efficiency would be 30.7%. That is as uncertain as the absorption near the edge.", "The shift exceeds the gap that it corrects, so the strength of the absorption near the edge is uncertain. Where that absorption is strong, the index is uncertain too, even at long wavelengths. In a magnet one shift for all transitions is crude, and those within an ion's own shell, which colour many such crystals, are missing. With uranium, spin–orbit coupling could lower the edge by anything from almost nothing to about 1.2 eV, and no value from this spectrum is corrected for that. If p, d or f levels of uranium form a band edge, spin–orbit coupling mixes them, which can brighten a weak or forbidden transition, though not one that parity forbids. r²SCAN misplaces the f levels of Ce and uranium, so the transitions from or to them are unreliable.", "The remaining notes are on the crystal's structure and ground state.", "Its Ce comes out tetravalent, with no moment, which is doubtful in a compound without N, O, F or Cl: in our tests Ce was trivalent in all 30 such compounds that had a gap and a measured structure, though most of their formulas ask for that. So the real crystal, if it exists, may have moments on Ce, and then a narrower gap or none, whatever the method's usual error."]}, "run_times": {"this_property": ["HSE06 single point with band energies, 2 runs (24 atoms, 8 k-points, bands at 1 k-point, spin-polarised): 8.4 to 10 min each on 32 vCPUs (Intel Xeon).", "PBEsol+U single point, 2 runs (24 atoms, 8 k-points, spin-polarised): 77 s to 4.4 min each on 4 vCPUs (Intel Xeon).", "PBEsol+U search for the lowest filling of the orbitals (24 atoms, 8 k-points, spin-polarised, light settings): 10 min on 4 vCPUs (Intel Xeon).", "r²SCAN single point with independent-particle optics, 2 runs (24 atoms, 150 k-points, spin-polarised): 3.5 min (1 k-point for the optics, 132 empty bands) and 75 min (203 empty bands, k·p interpolation between the k-points) on 16 vCPUs (Intel Xeon).", "Together these used 32 vCPU-hours."]}}